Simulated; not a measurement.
{"formula": "K2Mg2O3", "space_group": "P2_1/c", "property": "Bader charges", "method": {"name": "r²SCAN, with Bader's analysis of the density", "program": "our DFT code", "known_error": "In our tests on over 100 crystals, our DFT code's and VASP's mean charges of an element differed by 0.01 e in the median, and by about 0.3 e at most, in perchlorates, where our DFT code's match a calculation with all the electrons."}, "notes": ["Sites are numbered by element in the order of the structure's list, and are given only where an element's atoms differ by 0.05 e or more.", "A Bader charge is not an oxidation state: in a salt it's usually smaller, and in an alloy it also counts how the atoms share the space.", "Our own script averages the atoms' charges, and gives any maximum of the density on a bond between two like atoms of a non-metal or metalloid to those atoms.", "The remaining notes are on the crystal's structure and ground state.", "The gap in r²SCAN is typically 20 to 30% too narrow, by our tests."], "caution": "The crystal's structure or ground state is in some doubt; see the notes after the results.", "structure": {"cell": {"a": 5.864, "b": 6.195, "c": 6.315, "beta": 113.79}, "sites": [["K", "4e", 0.1794, 0.1286, 0.4275], ["Mg", "4e", 0.3371, 0.6071, 0.576], ["O", "2a", 0, 0, 0], ["O", "4e", 0.4171, 0.6427, 0.2948]], "relaxed_in": "r²SCAN", "starting_structure": "a calculated one from the Materials Project"}, "values": {"mean_charges_e": {"K": 0.78, "Mg": 1.72, "O": -1.67}, "charges_of_unlike_sites_e": {"O1": -1.63, "O2": -1.68}, "mean_basin_volumes_Å3": {"K": 18.4, "Mg": 5.3, "O": 19.2}}, "ground_state": {"method": "r²SCAN", "program": "our DFT code", "energy_above_hull_meV_per_atom": 23, "magnetic_order": "none"}, "notes_on_the_results": {"notes": ["The remaining notes are on the crystal's structure and ground state.", "Learned potentials relaxed some other structures of this formula and put them higher, and DFT didn't calculate them, so one may still be lower."]}, "run_times": {"this_property": ["Our DFT code, r²SCAN single point with Bader charges (14 atoms, 180 k-points): 27 s on 4 vCPUs (Intel Xeon)."]}}